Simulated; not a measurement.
{"formula": "Ba3ScTe5", "space_group": "P6_3/mcm", "property": "plasma frequency and Fermi velocity", "method": {"name": "r²SCAN+rVV10", "program": "The DFT code and BoltzTraP2 26.3.1", "known_error": "In our tests on 28 metals, its plasma frequencies missed the measured ones by 13% in the median and were mostly too high, most of all in the magnets Fe and FeSn, at 1.7 and 2.6 times the measured."}, "notes": ["BoltzTraP2 interpolated the bands from 210 irreducible k-points. The sums over the Fermi surface are at 300 K, without spin–orbit coupling. The plasma frequency is Drude's, unscreened. All electrons are taken to have one mean free path λ, which isn't calculated. Correlations that make electrons heavier are left out."], "caution": "Some of these results are doubtful; see the notes after them.", "values": {"plasma_frequency_eV": 2.68, "rms_fermi_velocity_1e5_m_per_s": 7.41, "resistivity_times_mean_free_path_1e-16_ohm_m2": 71.1, "lowest_plasma_frequency_eV": 0.16, "highest_plasma_frequency_eV": 4.63, "resistivity_times_mean_free_path_along_best_axis_1e-16_ohm_m2": 24.2, "resistivity_times_mean_free_path_along_worst_axis_1e-16_ohm_m2": null}, "structure": {"cell": {"a": 10.137, "c": 6.92}, "sites": [["Ba", "6g", 0.388, 0, 0.25], ["Sc", "2b", 0, 0, 0], ["Te", "4d", "1/3", "2/3", 0], ["Te", "6g", 0.7637, 0, 0.25]], "relaxed_in": "r²SCAN+rVV10", "starting_structure": "a calculated one from the Open Quantum Materials Database"}, "ground_state": {"method": "r²SCAN+rVV10", "program": "dft", "energy_above_hull_meV_per_atom": 0, "magnetic_order": "none"}, "notes_on_the_results": {"notes": ["The plasma frequency is 0.16 eV in the ab plane and 4.63 along c, with a root mean square of 2.68. On their own k-mesh, these sums have 0.17 states per eV and atom at the Fermi level.", "The resistivity times λ is 2100 × 10⁻¹⁶ Ω m² in the ab plane and 24.2 along c, with a harmonic mean of 71.1. A product of over 999 isn't given as a value, since it is only rough, and the k-mesh's noise can make it far too low.", "A plasma frequency under 0.2 eV may be mostly the k-mesh's noise.", "Its free electrons move almost only along one direction. Such a metal often opens a gap by a Peierls distortion, which needs a larger cell or less symmetry than the relaxation allows."]}, "run_times": {"this_property": ["r²SCAN+rVV10 single point with band energies, 7 runs (18 atoms, 96 k-points): from 15 s (bands at 20 k-points) to 55 s (bands at 320 k-points) on 16 vCPUs (AMD EPYC), summing to 4.2 min.", "BoltzTraP2, band interpolation and Boltzmann transport, 4 runs (18 atoms): from 3 s (2 bands, 20 irreducible k-points) to 3 s (3 bands, 210 irreducible k-points) on 4 vCPUs (AMD EPYC), summing to 12 s.", "Together these used 69 vCPU-minutes."]}}